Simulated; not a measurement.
{"formula": "Ti6VRh5", "space_group": "Immm", "property": "relaxed structure and formation energy", "method": {"name": "r²SCAN", "program": "dft", "known_error": "On alloys and other crystals with few anions or none in our tests, it missed measured formation enthalpies by 0.05 eV per atom and volumes by 1.5% on average. Its competing phases and elements may have used any of our builds. Put on one zero, their energies agreed within 0.13 meV per atom in nine of ten, but about one magnetic run in fifty ended in another state."}, "notes": ["A learned potential took the relaxation's first steps, and DFT finished it. No distortion of lower symmetry was looked for, except any that an order of spins or orbitals brings, so the crystal may be unstable against one.", "The hull is built from a list of measured and predicted phases of these elements, in the same method. Most of those were relaxed by a learned potential and then loosely by DFT, which in a few left the potential's cell as it was.", "In our tests the cohesive energies of 22 transition metals missed by 0.4 eV per atom on average, and a compound carries its elements' errors in proportion.", "The states at the Fermi level are averaged over about 0.1 eV.", "A label such as Ti1 counts that element's sites, in the structure's order.", "The formation energy is relative to ω-Ti (lower in r²SCAN than its usual form), bcc V and fcc Rh."], "caution": "Some of these results are doubtful; see the notes after them.", "structure": {"cell": {"a": 4.309, "b": 6.308, "c": 12.904}, "sites": [["Ti", "4g", 0, 0.2437, 0], ["Ti", "8l", 0, 0.2548, 0.3359], ["V", "2b", 0, 0.5, 0.5], ["Rh", "2c", 0.5, 0.5, 0], ["Rh", "4i", 0, 0, 0.1692], ["Rh", "4j", 0.5, 0, 0.3337]], "relaxed_in": "r²SCAN", "before_relaxation": {"source": "a guess, made by putting other elements into a known structure and scaling its cell", "space_group": "Immm", "cell": {"a": 4.345, "b": 6.322, "c": 12.996}, "sites": [["Ti", "4g", 0, 0.2488, 0], ["Ti", "8l", 0, 0.251, 0.3335], ["V", "2b", 0, 0.5, 0.5], ["Rh", "2c", 0.5, 0.5, 0], ["Rh", "4i", 0, 0, 0.1708], ["Rh", "4j", 0.5, 0, 0.3339]]}}, "values": {"formation_energy_eV_per_atom": -0.73, "energy_above_hull_meV_per_atom": 0, "cohesive_energy_eV_per_atom": 5.73, "band_gap_eV": 0.0, "states_at_fermi_level_per_eV_per_atom": 0.65, "unenhanced_sommerfeld_coefficient_mJ_per_K2_per_mol_of_atoms": 1.53, "density_g_per_cm3": 8.07, "volume_Å3_per_atom": 14.61, "magnetic_order": "none", "dimensions_of_bonding": 3, "is_polar": false, "nearest_neighbours_Å": {"Ti–V": 2.62, "Ti–Rh": 2.65}, "neighbours": {"Ti1": "2 V at 2.65 Å, 6 Rh (2 at 2.67 and 4 at 2.69 Å) and 6 Ti (4 at 3.02, 1 at 3.07 and 1 at 3.23 Å)", "Ti2": "1 V at 2.62 Å, 7 Rh at 2.65 to 2.69 Å and 6 Ti (2 at 3.02, 3 at 3.09 and 1 at 3.21 Å)", "V": "8 Ti (4 at 2.62 and 4 at 2.65 Å) and 6 Rh (4 at 3.07 and 2 at 3.15 Å)", "Rh1": "8 Ti (4 at 2.66 and 4 at 2.69 Å), 4 Rh at 3.04 Å and 2 V at 3.15 Å", "Rh2": "8 Ti (4 at 2.65, 2 at 2.67 and 2 at 2.69 Å), 4 Rh (2 at 3.02 and 2 at 3.15 Å) and 2 V at 3.07 Å", "Rh3": "8 Ti (2 at 2.68 and 6 at 2.69 Å) and 6 Rh (2 at 3.02, 2 at 3.04 and 2 at 3.15 Å)"}, "lowest_mixture_of_other_formulas": [{"formula": "Ti4VRh3", "space_group": "I4/mmm", "share_of_atoms": 0.667, "formation_energy_eV_per_atom": -0.683, "structure_is_by_analogy": true}, {"formula": "TiRh", "space_group": "Cmcm", "share_of_atoms": 0.333, "formation_energy_eV_per_atom": -0.814, "structure_is_by_analogy": true}], "energy_above_that_mixture_meV_per_atom": -3}, "notes_on_the_results": {"notes": ["Another structure of this formula, one from Alexandria in space group Cmmm, lies 1 meV per atom above the crystal, which counts as a tie, and has nearly the same volume.", "No lower state came from starting with parallel or opposed spins."]}, "run_times": {"relaxation_and_ground_state": ["The learned potential PET-OMat, first guess at the structure, which DFT may not use (12 atoms): 9 s on 4 vCPUs (AMD EPYC).", "r²SCAN single point, 10 runs (12 atoms): from 15 s (192 k-points, light settings) to 52 s (192 k-points, spin-polarised, light settings) on 4 vCPUs (Intel Xeon), summing to 5.2 min.", "r²SCAN single point, 2 runs (24 atoms, spin-polarised, light settings): 26 s (96 k-points) and 42 s (120 k-points) on 16 vCPUs (Intel Xeon).", "r²SCAN relaxation (12 atoms, 192 k-points, 5 steps): 11 s on 16 vCPUs (Intel Xeon).", "r²SCAN single point with band energies (12 atoms, 243 k-points, bands at 220 k-points): 27 s on 16 vCPUs (Intel Xeon).", "Together these used 50 vCPU-minutes."]}}